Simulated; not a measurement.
{"formula": "CoO2", "space_group": "C2/m", "property": "altermagnetism and spin splitting", "method": {"name": "r²SCAN+U+rVV10 (U = 2.3 eV on Co)", "program": "dft", "known_error": "Its classing of a given order agreed with a second analysis for all 137 antiferromagnets in our tests, so it is as sure as the calculated order and structure."}, "notes": ["The remaining notes are on the crystal's structure and ground state.", "In our tests on oxides, the gap in r²SCAN with a U missed measured ones by 0.5 eV on average, and was about as often too wide as too narrow.", "r²SCAN+U+rVV10 can choose the wrong magnetic order, or give one to a crystal that really has none."], "caution": "The crystal's structure or ground state is in some doubt; see the notes after the results.", "structure": {"cell": {"a": 4.895, "b": 2.783, "c": 4.68, "beta": 111.01}, "sites": [["Co", "2a", 0, 0, 0], ["O", "4i", 0.2597, 0, 0.7871]], "relaxed_in": "r²SCAN+U+rVV10 (U = 2.3 eV on Co)", "starting_structure": "a calculated one from the Materials Project"}, "values": {"is_altermagnet": false, "largest_spin_moment_within_a_sphere_μB": 1.04}, "ground_state": {"method": "r²SCAN+U+rVV10", "program": "dft", "energy_above_hull_meV_per_atom": 200, "magnetic_order": "antiferromagnetic"}, "notes_on_the_results": {"notes": ["In the calculated order, spins are parallel out to 2.78 Å, and opposed in all of the Co–Co pairs at 2.82 Å. The real crystal's pattern can be another.", "It isn't an altermagnet, since a translation takes one spin's atoms to the other's, which makes the two spins' bands the same at every k-point. None of the orders that were searched is one.", "The remaining notes are on the crystal's structure and ground state.", "The crystal's structure is within 0.1 Å of space group R-3m.", "The crystal's relaxation began in space group P-1 with 12 atoms in the primitive cell, and ended within 0.03 Å of the higher symmetry of space group C2/m.", "Another structure of this formula, one from our own calculations in space group Pnnm, lies 85 meV per atom below the crystal.", "Another structure of this formula, in space group C2/m, lies 52 meV per atom below the crystal."]}}